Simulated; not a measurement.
{"formula": "Ba8RhP3Br4", "space_group": "R-3m", "property": "band gap", "method": {"name": "HSE06, without phonons or spin–orbit coupling, but for the values that name the coupling", "program": "dft", "known_error": "In our tests on 13 compounds of Ru, Rh or Os without moments, to which it gave under 2.3 eV, HSE06's gap was always wider than the measured one, by 0.35 eV on average."}, "notes": ["Whether the gap is direct is left open, since the calculated cell is nearly 4 copies of a smaller one, whose bands it folds together."], "structure": {"cell": {"a": 9.244, "c": 23.436}, "sites": [["Ba", "6c", 0, 0, 0.261], ["Ba", "18h", 0.1637, 0.8363, 0.0703], ["Rh", "3a", 0, 0, 0], ["P", "9e", 0.5, 0, 0], ["Br", "3b", 0, 0, 0.5], ["Br", "9d", 0.5, 0, 0.5]], "relaxed_in": "r²SCAN+rVV10", "starting_structure": "a calculated one from the Alexandria database"}, "values": {"band_gap_eV": 1.91, "gap_type": null, "least_direct_gap_eV": null, "band_gap_with_spin_orbit_eV": 1.9}, "ground_state": {"method": "r²SCAN+rVV10", "program": "dft", "energy_above_hull_meV_per_atom": 0, "band_gap_eV": 1.67, "magnetic_order": "none"}, "notes_on_the_results": {"notes": ["The gap with spin–orbit coupling is HSE06's, less the 0.01 eV that the coupling takes from the gap in r²SCAN on this structure."]}, "run_times": {"this_property": ["HSE06 single point with band energies (16 atoms, 16 k-points, bands at 3 k-points): 29 s on 16 vCPUs (AMD EPYC).", "r²SCAN single point, 2 runs (16 atoms): 7 s (16 k-points) and 13 s (4×4×4 k-mesh) on 4 vCPUs (AMD EPYC).", "r²SCAN single point with band energies (16 atoms, 16 k-points, bands at 30 k-points): 9 s on 16 vCPUs (AMD EPYC).", "r²SCAN single point with band energies (16 atoms, 16 k-points, bands at 21 k-points): 22 s on 4 vCPUs (AMD EPYC).", "r²SCAN+SOC single point with band energies (16 atoms, 16 k-points, with a search for the band edges over many further k-points): 13 s on 16 vCPUs (AMD EPYC).", "Together these used 16 vCPU-minutes.", "Of these, the runs added for a study of the band edges with spin–orbit coupling (methods run: r²SCAN, r²SCAN+SOC) used 8.7 vCPU-minutes.", "A calculation may also rest on runs that weren't added for it."]}}